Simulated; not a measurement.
{"title": "A matched pair for the selective deposition of Ru: Ru(acac)₃, with no inhibitor, on Ru(0001) and on Si₃N₄", "precursor": "Ru(acac)₃ [tris(acetylacetonato)ruthenium]", "co-reactant": "H₂ [hydrogen]", "series": ["Selective deposition: Ru(acac)₃ [tris(acetylacetonato)ruthenium], with no inhibitor, on two surfaces. The first is each member in turn, and the second is amorphous Si₃N₄ with 4.3 NH₂ and 4.3 NH per nm²", "Selective deposition: each precursor, with no inhibitor, on two surfaces. The first is bare Ru(0001), and the second is amorphous Si₃N₄ with 4.3 NH₂ and 4.3 NH per nm²", "Selective deposition: Ru(acac)₃ [tris(acetylacetonato)ruthenium], with no inhibitor, on two surfaces. The first is bare Ru(0001), and the second is each member in turn"], "method": "Plane-wave PAW DFT, on periodic slabs. Learned potentials quenched any glass and proposed the poses and paths, and r²SCAN+rVV10 refined the lowest, so it gives the structures, bond lengths and charges. The other functionals' energies are single points on those structures, with hybrids only where the slab has a gap. A lower pose or path may exist, and only a few sorts of first reaction were searched.", "known_errors": "Such calculations failed our test of whether they predict a measured selectivity. A kinetic rule, which we fixed beforehand, turned their energies into a call of growth on one surface, on the other, or with no selectivity. It was right for 22 of 50 published cases (44%), where always saying “no selectivity” is right for 25. Of the 25 selective cases it got 6 and had 3 backwards, and it called 9 of the other 25 selective. Where all the functionals agreed it was right for 19 of 38. On 24 further cases it got 11, as does that same guess. This tests the slabs, the energies and that rule together, and says nothing of any one energy's accuracy. The simpler comparisons of rates that are given here weren't tested themselves, and neither they nor the methods' agreement should be read as a forecast of whether or where a film grows. Each surface is one small, ideal patch, which is taken to stay as it is. A rate is that of the most reactive site that was found, however scarce, so a face with few such sites can seem as reactive as one with many. Steps, grain boundaries, dirt, later reactions, the precursor's decomposition in the gas and the growth of nuclei are left out, so a ratio of first steps' rates isn't a film's selectivity. This method's transition states missed our check against measurements: r²SCAN+rVV10 put 18 of 19, mostly of small molecules on silicon and metals, lower against the gas than experiments do, and was off by 0.38 eV on average (76% of their mean size, or 3.7 decades in a rate at 250 °C), and rev-vdW-DF2 by 0.30 eV (59%). A second check judged r²SCAN+rVV10's mean errors by pass marks that we fixed beforehand. Its measurements are mostly of small molecules, and its desorptions mostly of weakly bound ones, near 200 K. The 55 free-energy barriers to desorption from metals were 22% off, mostly too high, which passes, but is no better than guessing one value for all (rev-vdW-DF2 was 30% off, mostly too low, and misses). Without Au and Ag r²SCAN+rVV10's error is 32%, which would miss. The 31 on bare oxides and graphite were 18% off, which passes (rev-vdW-DF2 was 29% off, and misses). The 20 prefactors of desorption were 1.5 decades off, mostly too high, which only just passes, but is no better than guessing one value for all. The 16 free-energy barriers to a first reaction on metals were 26% off, mostly too low, which misses (rev-vdW-DF2 was 26% off, mostly too low, and misses). The 14 free-energy barriers to a layer's decomposition on metals were 51% off, mostly too high, which misses, and is no better than guessing one value for all (rev-vdW-DF2 was 50% off, and misses). The worst was four times too high, in a perfect layer that left its fragments no free site, and 3 more layers gave no value. The 10 chances that a precursor reacts at a collision were 4.2 decades off, too high in 8, which misses, and is no better than guessing one value for all (rev-vdW-DF2 was 4.0 decades off, too high in 8, and misses). About half of those references are our estimates from the dose that saturates a face, whereas the calculation is for its best site. The 12 chances that H₂ or CH₄ reacts at a collision with a metal were 1.6 decades off, too high in 12, which passes (rev-vdW-DF2 was 1.0 decades off, too high in 10, and passes). The 43 full layers' densities were 27% off, which misses. On metals the outcome was right for 42 of 43 molecules that react on heating, and 18 of 27 that leave whole, which misses. Another 5 of its slowest cases hadn't ended. No rate was checked for a precursor of Mo, Ru or Hf, on a native oxide, or for any precursor on a layer. The Si₃N₄ slab isn't in its lowest form. The values here count from the slab as it was prepared, unless they say otherwise.", "definitions": "Energies are electronic ones, in eV, with no zero-point term. A binding energy, a top and a reaction energy count from the surface and the molecule apart, and are negative where they lie lower. A reaction's top is its highest saddle, or what stands in for one, and its products may lie higher still. Its barrier is that top above the whole molecule's bound state, as it's given. No barrier was searched between that state and the gas or a path's start, so the desorption barrier is taken as the binding's size. A reaction's values are those of the site where its path was followed, and its product may lie lower at another. A table of the fastest reaction's rates takes each method's own fastest at each temperature. A star marks what is bound to the surface, and ·H a molecule or ligand that has taken up a hydrogen.", "rates": {"about": "Rates are by transition-state theory, from each named method's energies on r²SCAN+rVV10's structures, with a value for each temperature. The spread is the range of the methods' logarithms. rev-vdW-DF2 and optB88-vdW are close kin, so their agreement shows little. Gases are ideal, with their translation, rigid rotation, symmetry number and spin. Calculated vibrations are r²SCAN+rVV10's harmonic ones, of the whole molecule and of the surface's light atoms that it engages. A small imaginary one counts as real, and any under 50 cm⁻¹ is raised to that. Every site is taken to cover 0.2 nm², to match the calculated one, to ignore its neighbours and to trap each molecule that strikes it while it's empty. Desorption follows from that by detailed balance. “At once” marks a constant over kT/h, about 10¹³ s⁻¹, where this theory fails and no spread is given. A reaction's rate is how fast an unreacted site is converted for good, if that were its only reaction. A product can fall back until its by-product leaves, or until a further step uses it up, which is assumed to take a second. Only the time that a site spends unreacted is counted, so a rate can exceed that step's. An H atom that splits off an arriving molecule on a metal is assumed not to return. The rate includes the wait for a molecule, so it can't exceed the collisions, and methods that all reach that limit may still differ on the barrier. Tunnelling, other conformers and a weakly bound molecule's free gliding are left out, so the spread isn't the whole error. These are single steps on an ideal face, and not rates of growth.", "celsius": [150, 250, 350], "pressures_Pa": {"precursor": 10, "co-reactant": 100}}, "surfaces": {"Ru(0001)": {"is": "bare Ru(0001)", "work_function_eV": {"r²SCAN+rVV10": 5.14}}, "Si₃N₄": {"is": "amorphous Si₃N₄ with 4.3 NH₂ and 4.3 NH per nm²", "note": "This is one patch of 1.2 nm² of one glass, whose sites differ from each other and from other patches'. Its top has tetrahedra that share an edge, which may be unusually reactive.", "slab's_band_edges_from_the_vacuum_eV": {"r²SCAN+rVV10": {"highest_filled": -4.53, "lowest_empty": -0.76}, "HSE06-D3(BJ)": {"highest_filled": -5.15, "lowest_empty": -0.75}}}}, "precursor_on_the_clean_surfaces": {"Ru(0001)": {"cell": "1.57 nm², 100 atoms before the gas, 3×3 k-points and 540 eV", "doubts": ["Some of these results are doubtful; see the notes after them."], "whole_molecule": {"held_by": "3 bonds between its Ru and the face's Ru, 5 bonds between its O and the face's Ru and 4 bonds between its C and the face's Ru", "shortest_distances_Å": {"its Ru to the face's Ru": 2.56, "its O to the face's Ru": 2.08, "its C to the face's Ru": 2.2}, "its_most_stretched_bond": "Ru–O, by 118%", "bader_charge_of_the_bound_molecule_e": -1.38, "binding_energy_eV": {"r²SCAN+rVV10": -4.89, "rev-vdW-DF2": -4.02, "optB88-vdW": -3.92, "spread": "0.97 eV (20%)"}, "vibrations": "calculated", "desorption": {"log10_prefactor_per_second_at_250_C": 22.9, "log10_rate_constant_per_second": {"r²SCAN+rVV10": [-36.3, -24.9, -17.3], "rev-vdW-DF2": [-26.0, -16.6, -10.3], "optB88-vdW": [-24.7, -15.5, -9.4], "spread": [11.6, 9.4, 7.9]}}}, "fastest_reaction_by_r²SCAN+rVV10_at_250_C": {"equation": "Ru(acac)₃ → C₁₅H₂₀O₆Ru* + H*, by C–H scission", "doubts": ["Some of these results are doubtful; see the notes after them."], "sort": "scission of one of its C–H bonds", "lengths_at_its_top_Å": {"C–H, parting": 1.4}, "bader_charge_of_the_gas's_atoms_at_its_end_e": -1.54, "vibrations": "calculated", "log10_prefactor_per_second_at_250_C": 12.4, "notes_on_the_results": {"doubts": ["By r²SCAN+rVV10 at 250 °C its H could return within a second, so its rate holds only if that H is carried off.", "Its reaction energy is that of a lower form of the product, to which no way was calculated."]}}, "other_reactions": [{"equation": "Ru(acac)₃ → Ru(acac)₂* + acac*", "doubts": ["Some of these results are doubtful; see the notes after them."], "notes_on_the_results": {"doubts": ["At 250 °C its product mostly falls back.", "Its saddle is that of one stage of the reaction, and wasn't joined to the reactants and the product, so a higher one may lie on the way.", "On its path the molecule comes near its periodic image, so the values include that contact."]}}], "notes_on_the_results": {"doubts": ["The bound molecule comes within 2.9 Å of its periodic image, so its energy includes that contact.", "The bound molecule has a bond far longer than in the gas (Ru–O, by 118%), so it's only loosely called whole. Its binding, and the barriers that count from it, are those of a molecule that has already opened or partly come apart."]}}, "Si₃N₄": {"cell": "2.33 nm², 210 atoms before the gas, 1×1 k-points and 540 eV", "doubts": ["Some of these results are doubtful; see the notes after them."], "whole_molecule": {"held_by": "1 hydrogen bond between its O and the face's H", "shortest_distances_Å": {"its O to the face's H": 2.14}, "bader_charge_of_the_bound_molecule_e": -0.03, "binding_energy_eV": {"r²SCAN+rVV10": -1.18, "rev-vdW-DF2": -0.99, "optB88-vdW": -1.36, "HSE06-D3(BJ)": -1.31, "spread": "0.37 eV (31%)"}, "vibrations": "calculated", "desorption": {"log10_prefactor_per_second_at_250_C": 20.3, "log10_rate_constant_per_second": {"r²SCAN+rVV10": [7.5, 10.0, 11.6], "rev-vdW-DF2": [9.8, 11.8, "at once"], "optB88-vdW": [5.4, 8.3, 10.2], "HSE06-D3(BJ)": [5.9, 8.7, 10.5], "spread": [4.4, 3.5, null]}}}, "fastest_reaction_by_r²SCAN+rVV10_at_250_C": {"equation": "N–H* + Ru(acac)₃ → N–Ru(acac)₂* + Hacac", "sort": "exchange of its acac with the face's N–H", "lengths_at_its_top_Å": {"N–H, parting": 1.03, "H–O, forming": 1.74, "Ru–N, forming": 2.65}, "reaction_energy_with_the_by_product_in_the_gas_eV": {"r²SCAN+rVV10": 0.85, "rev-vdW-DF2": 0.79, "optB88-vdW": 0.59, "HSE06-D3(BJ)": 0.57, "spread": "0.28 eV (33%)"}, "the_same_with_the_product_settled_to_a_lower_form_which_the_rates_do_not_use_eV": {"r²SCAN+rVV10": 0.0, "rev-vdW-DF2": -0.03, "optB88-vdW": -0.18, "HSE06-D3(BJ)": -0.25, "spread": "0.25 eV"}, "desorption_barrier_of_the_by_product_eV": {"r²SCAN+rVV10": 1.43, "rev-vdW-DF2": 1.29, "optB88-vdW": 1.54, "HSE06-D3(BJ)": 1.27, "spread": "0.27 eV (19%)"}, "vibrations": "calculated", "log10_prefactor_per_second_at_250_C": 12.7}, "notes_on_the_results": {"doubts": ["D3's coefficients for Ru switch near these structures, by a step of about 0.13 eV for each such atom, so HSE06-D3(BJ)'s values are less sure."]}}}, "co_reactant_on_the_clean_surface": {"Ru(0001)": {"cell": "1.01 nm², 64 atoms before the gas, 3×3 k-points and 510 eV", "doubts": ["Some of these results are doubtful; see the notes after them."], "whole_molecule": {"held_by": "2 bonds between its H and the face's Ru", "shortest_distances_Å": {"its H to the face's Ru": 1.7}, "its_most_stretched_bond": "H–H, by 28%", "bader_charge_of_the_bound_molecule_e": -0.07, "binding_energy_eV": {"r²SCAN+rVV10": -0.68, "rev-vdW-DF2": -0.51, "optB88-vdW": -0.43, "spread": "0.25 eV (37%)"}, "vibrations": "calculated", "desorption": {"log10_prefactor_per_second_at_250_C": 14.7, "log10_rate_constant_per_second": {"r²SCAN+rVV10": [7.1, 8.5, 9.5], "rev-vdW-DF2": [9.1, 10.2, 10.9], "optB88-vdW": [10.1, 11.0, 11.6], "spread": [3.0, 2.5, 2.1]}}}, "fastest_reaction_by_r²SCAN+rVV10_at_250_C": {"equation": "H₂ → H* + H*", "doubts": ["Some of these results are doubtful; see the notes after them."], "sort": "scission of its H–H bond", "lengths_at_its_top_Å": {"H–H, parting": 1.17}, "bader_charge_of_the_gas's_atoms_at_its_end_e": -0.56, "barrier_eV": {"r²SCAN+rVV10": 0.02, "rev-vdW-DF2": 0.03, "optB88-vdW": 0.04, "spread": "0.02 eV"}, "top_eV": {"r²SCAN+rVV10": -0.66, "rev-vdW-DF2": -0.48, "optB88-vdW": -0.38, "spread": "0.28 eV (42%)"}, "reaction_energy_eV": {"r²SCAN+rVV10": -1.38, "rev-vdW-DF2": -1.17, "optB88-vdW": -1.04, "spread": "0.34 eV (25%)"}, "vibrations": "calculated", "notes_on_the_results": {"doubts": ["By r²SCAN+rVV10 at 250 °C its H could return within a second, so its rate holds only if that H is carried off."]}}, "log10_rate_of_the_fastest_reaction_per_site_per_second": {"r²SCAN+rVV10": [6.3, 6.2, 6.2], "rev-vdW-DF2": [6.3, 6.2, 6.2], "optB88-vdW": [6.3, 6.2, 6.2], "spread": [0.0, 0.0, 0.0]}, "notes_on_the_results": {"doubts": ["The bound molecule has a bond far longer than in the gas (H–H, by 28%), so it's only loosely called whole."]}}}, "co_reactant_on_what_the_precursor_leaves_at_250_C": {"Si₃N₄": {"the_fragment": "It's the product of N–H* + Ru(acac)₃ → N–Ru(acac)₂* + Hacac. The fragment is taken as given. By r²SCAN+rVV10 at 250 °C and 10 Pa it forms at 10^-8.9 s⁻¹ for each site. An atom that is called the face's may be the fragment's.", "cell": "2.33 nm², 238 atoms before the gas, 1×1 k-points and 540 eV", "doubts": ["Some of these results are doubtful; see the notes after them."], "whole_molecule": {"held_by": "no bond or hydrogen bond, going by distances", "shortest_distances_Å": {"its H to the face's C": 2.79}, "bader_charge_of_the_bound_molecule_e": 0.0, "binding_energy_eV": {"r²SCAN+rVV10": -0.1, "rev-vdW-DF2": -0.08, "optB88-vdW": -0.11, "HSE06-D3(BJ)": -0.1, "spread": "0.03 eV (30%)"}, "vibrations": "calculated", "desorption": {"log10_prefactor_per_second_at_250_C": 12.8, "log10_rate_constant_per_second": {"r²SCAN+rVV10": [12.7, 12.8, 12.8], "rev-vdW-DF2": [12.9, 12.9, 12.8], "optB88-vdW": [12.5, 12.6, 12.6], "HSE06-D3(BJ)": [12.6, 12.7, 12.7], "spread": [0.4, 0.3, 0.2]}}}, "fastest_reaction_by_r²SCAN+rVV10_at_250_C": {"equation": "Ru(acac)₂* + H₂ → RuH(acac)* + Hacac", "doubts": ["Its top is the highest structure on the lowest way through all that DFT's search calculated, and may be no true saddle.", "Some of these results are doubtful; see the notes after them."], "sort": "transfer of its hydrogen to the fragment's acac", "lengths_at_its_top_Å": {"H–H, parting": 1.02, "H–O, forming": 1.21, "Ru–H, forming": 1.73}, "barrier_eV": {"r²SCAN+rVV10": 1.21, "rev-vdW-DF2": 1.22, "optB88-vdW": 1.26, "HSE06-D3(BJ)": 1.19, "spread": "0.07 eV (6%)"}, "top_eV": {"r²SCAN+rVV10": 1.11, "rev-vdW-DF2": 1.13, "optB88-vdW": 1.15, "HSE06-D3(BJ)": 1.08, "spread": "0.07 eV (6%)"}, "reaction_energy_with_the_by_product_in_the_gas_eV": {"r²SCAN+rVV10": 1.41, "rev-vdW-DF2": 1.31, "optB88-vdW": 1.58, "HSE06-D3(BJ)": 1.04, "spread": "0.54 eV (38%)"}, "vibrations": "calculated", "log10_prefactor_per_second_at_250_C": 10.1, "notes_on_the_results": {"doubts": ["An approximate top stands in for its transition state, so its rate is rough."]}}, "log10_rate_of_the_fastest_reaction_per_site_per_second": {"r²SCAN+rVV10": [-10.3, -7.7, -6.0], "rev-vdW-DF2": [-10.6, -7.9, -6.1], "optB88-vdW": [-10.9, -8.1, -6.3], "HSE06-D3(BJ)": [-10.0, -7.4, -5.7], "spread": [0.9, 0.7, 0.6]}, "notes_on_the_results": {"doubts": ["D3's coefficients for Ru switch near these structures, by a step of about 0.12 eV for each such atom, so HSE06-D3(BJ)'s values are less sure."]}}}, "comparison": {"about": "These are calculated steps on ideal slabs, and no forecast of whether or where a film grows, even where the methods agree. A rule that we built on such steps called 22 of 50 published cases of selective deposition rightly (44%), where always saying “no selectivity” gets 25. What follows comes from the same states as the rates above. The precursor's uptake is how often an empty site gains it for at least a second. Where the bound molecule stays that long, every collision is assumed to count, less any that a calculated saddle before that state turns back. Otherwise it's the collisions times the chance of its likeliest reaction that leaves its central atom there. It has a range where a product can fall back or carry that atom off, or where the whole molecule, if it ignored its neighbours, would fill most sites but leaves within a second, as the further step that uses that state up takes a second or no time. Where r²SCAN+rVV10 has a by-product leave within that second, its calculated exit is the further step, and gives no range.", "log10_of_the_precursor's_uptake_on_Ru(0001)_over_that_on_Si₃N₄": {"r²SCAN+rVV10": [14.2, 13.0, 12.1], "rev-vdW-DF2": [16.0, 14.4, 13.3], "optB88-vdW": [10.5, 10.0, 9.6], "spread": [5.5, 4.4, 3.7]}, "at_250_C": "By r²SCAN+rVV10, on Ru(0001) the precursor binds by 4.9 eV and stays, and is assumed to be taken up at every collision, which is an upper limit, as any barrier on its way in is left out. On Ru(0001) its bound state already has a bond far longer than in the gas, and so is partly reacted. On Si₃N₄ the precursor is taken up by reacting (N–H* + Ru(acac)₃ → N–Ru(acac)₂* + Hacac), at about 10^-9 s⁻¹. Its calculated uptake is at least tenfold faster on Ru(0001) by all 3 methods."}}